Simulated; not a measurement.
{"formula": "YMgZn", "space_group": "P6_3/mmc", "property": "optical response and colour of a metal", "method": {"name": "r²SCAN", "program": "dft", "known_error": "In our tests on 21 metals, its reflectance near 633 nm missed the measured one by 4 percentage points in the median, but by 19 to 28 in copper, TiN and AuAl₂, and in an earlier test by 38 in VN."}, "notes": ["The spectrum is that of independent particles, without local fields or spin–orbit coupling. The free electrons' damping isn't calculated, but taken as 0.1 eV. The transitions between bands are smeared by 0.1 eV, and their lifetimes, which would smooth peaks and dips, are left out.", "A reflectance is a flat surface's at normal incidence, and the colour is that of its mirror reflection in daylight. They and ε are means over polarisations. The film is free-standing and has that mean ε, and the sunlight is AM1.5G. The sphere is far smaller than the wavelength, and a value for a range is a mean over photon energy. The dip is the lowest clear local minimum from 390 to 750 nm, and its place is only rough.", "The lowest plasmon is taken as the first energy at which ε₁ rises through zero with an ε₂ under 2, or under 5 if that zero is sharp. The strongest peak of energy loss can lie far higher. Over 8 eV ε₁ often grazes zero, so the plasmon can be many eV wide, and another zero could have counted. Its energy hasn't been tested against measurement."], "values": {"unscreened_plasma_energy_of_free_electrons_eV": 4.49, "least_unscreened_plasma_energy_over_polarisations_eV": 4.17, "polarisation_of_plasmon_and_onset": "along c", "lowest_plasmon_eV": 12.45, "interband_onset_eV": null, "reflectance_percent": {"450 nm": 49, "550 nm": 50, "633 nm": 49, "650 nm": 48}, "permittivity_at_633_nm": {"ε1": 7.4, "ε2": 18}, "dip_in_reflectance": {"wavelength_nm": 470, "reflectance_percent": 47}, "interband_ε2": {"0.5 eV": 40, "0.75 eV": 20, "1 eV": 15, "1.25 eV": 7.7, "1.5 eV": 6.8, "2 eV": 19, "3 eV": 17, "5 eV": 6.0}, "colour_CIELAB": {"L*": 76, "a*": 1, "b*": 0, "C*": 1}, "sunlight_absorbed_by_an_opaque_piece_percent": 44, "daylight_through_a_10_nm_film_percent": 26, "width_of_hyperbolic_range_eV": 0.0, "absorption_of_a_small_sphere_in_water_um2_per_um3": {"400 to 700 nm": 16, "700 to 1350 nm": 9.5}, "mean_interband_ε2_from_800_to_2500_nm": 16}, "structure": {"cell": {"a": 5.021, "c": 6.117}, "sites": [["Y", "2c", "1/3", "2/3", 0.25], ["Mg", "2a", 0, 0, 0], ["Zn", "2d", "1/3", "2/3", 0.75]], "relaxed_in": "r²SCAN", "starting_structure": "a calculated one from the Open Quantum Materials Database"}, "ground_state": {"method": "r²SCAN", "program": "dft", "energy_above_hull_meV_per_atom": 21, "magnetic_order": "none"}, "notes_on_the_results": {"notes": ["The free electrons' plasma energy is 4.49 eV (4.2 across c and 5.1 along c). The plasmon is given for light polarised along c, where the crystal conducts best. That polarisation's ε₁ first rises through zero at 2.61 eV, but with an ε₂ of 8.1 that is too damped to count as a plasmon. The lowest zero that is sharp, or has little loss, is the plasmon at 12.45 eV.", "Up to 8 eV, the mean ε₂ of the transitions between bands has local peaks of 19 at 2.1 eV and 5.3 at 6.2 eV. For light polarised along c, the ε₂ of the transitions between bands is already over 1 at 0.3 eV, the lowest energy that is looked at, so no onset is given. A clear window, in which it stays under 1 just above the plasmon, is looked for only where the plasmon lies under 5 eV.", "At 633 nm, by axis, ε is 12 + 22i across c and −1.6 + 10i along c. Depending on the polarisation, it reflects 50% across c and 46% along c, a contrast of 4 points.", "Between 0.5 and 5 eV, a small sphere of it in water absorbs with its most prominent peak at 1.34 eV, where its cross-section for each volume is 17 μm² per μm³ and ε is −2.2 + 6.6i for the polarisation that absorbs most. By 5 eV that cross-section has risen further, to 88. The sphere's plasmon needs ε₁ near −3.5 and a small ε₂.", "From 1.40 eV to 2.60 eV, ε₁ is negative for one polarisation and positive for another, and that is the widest of several such stretches. But to count as hyperbolic it has to be larger in size than ε₂ in both, and no such range is 0.05 eV wide. Within that stretch it comes nearest at 1.50 eV, where ε is 3.9 + 6.3i across c and −5.5 + 9.5i along c.", "The remaining notes are on the crystal's structure and ground state.", "The crystal lies 21 meV per atom above another structure of this formula, one from the Materials Project in space group P-62m."]}, "run_times": {"this_property": ["r²SCAN single point with independent-particle optics (6 atoms, 567 k-points, 84 bands, k·p interpolation between the k-points): 55 s on 4 vCPUs (Intel Xeon)."]}}